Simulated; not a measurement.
{"formula": "C14H8MnN8", "space_group": "C2/c", "property": "effective masses", "method": {"name": "r²SCAN+rVV10 without spin–orbit coupling or phonons, as the bare bands' conductivity masses, averaged over each edge's carriers at 300 K", "program": "The DFT code and BoltzTraP2 26.3.1", "known_error": "We have no test on magnets or on bands as narrow as its electrons' and holes', whose masses depend strongly on the functional, and whose real carriers often hop as small polarons."}, "notes": ["A carrier's mass is the harmonic mean over directions.", "The distance to the next band is the least at one k-point, among the states within 0.1 eV of the edge.", "The moments are held in their order, which a real crystal may have lost at 300 K. Another order, even of nearly the same energy, can halve or double a heavy mass.", "Values are capped at 50 mₑ. A heavier mass is only rough, and the interpolation's noise can make it far too light.", "Coordinates of k are in the reciprocal axes of the conventional cell.", "The remaining notes are on the crystal's structure and ground state.", "Without a U, the gap in r²SCAN+rVV10 of a compound with moments on an open d shell can be several times too narrow.", "r²SCAN+rVV10 can choose the wrong magnetic order, or give one to a crystal that really has none."], "caution": "Some of these results are doubtful; see the notes after them.", "structure": {"cell": {"a": 6.651, "b": 17.152, "c": 12.36, "beta": 89}, "sites": [["Mn", "4e", 0, 0.1266, 0.25], ["C", "8f", 0.0578, 0.2069, 0.6036], ["C", "8f", 0.0935, 0.303, 0.2814], ["C", "8f", 0.1347, 0.134, 0.6286], ["C", "8f", 0.1624, 0.2721, 0.6377], ["C", "8f", 0.1906, 0.3712, 0.3124], ["C", "8f", 0.2471, 0.5001, 0.1038], ["C", "8f", 0.2329, 0.4125, 0.965], ["N", "8f", 0.1636, 0.4439, 0.0526], ["N", "8f", 0.1668, 0.2325, 0.3077], ["N", "8f", 0.2173, 0.1215, 0.1132], ["N", "8f", 0.1897, 0.0498, 0.3415], ["H", "8f", 0.0791, 0.2137, 0.9415], ["H", "8f", 0.0598, 0.0811, 0.6038], ["H", "8f", 0.1091, 0.3305, 0.6209], ["H", "8f", 0.1317, 0.4278, 0.2916]], "relaxed_in": "r²SCAN+rVV10", "starting_structure": "a measured one from the Crystallography Open Database"}, "values": {"electron_mass_mₑ": 6.3, "electron_masses_by_direction_mₑ": {"along a": 2.2, "along c": "over 50", "along b": "over 50"}, "electron_density_of_states_mass_mₑ": 7.5, "effective_density_of_conduction_states_at_300_K_per_cm3": 5.2e+20, "conduction_bottom_at": "zone-boundary point k = (0.5, 0.5, 0.5)", "distance_to_the_next_conduction_band_of_its_spin_eV": 0.07, "hole_mass_mₑ": "over 50", "hole_masses_by_direction_mₑ": {"along b": "over 50", "along a": "over 50", "along c": "over 50"}, "hole_density_of_states_mass_mₑ": 20, "effective_density_of_valence_states_at_300_K_per_cm3": 2.2e+21, "valence_top_at": "Γ", "distance_to_the_next_valence_band_of_its_spin_eV": 0.2}, "ground_state": {"method": "r²SCAN+rVV10", "program": "dft", "energy_above_hull_meV_per_atom": 252, "magnetic_order": "antiferromagnetic"}, "notes_on_the_results": {"notes": ["Electrons, whose edge lies at the zone-boundary point k = (0.5, 0.5, 0.5): 2.18 mₑ along a, 58 along c and 880 along b, with a harmonic mean of 6.28. Their density-of-states mass, with all bands and valleys, is 7.51 mₑ. At the edge's own wavevector, the next band of its spin lies 0.10 eV higher. Among the states within 0.1 eV of the edge, that vertical distance falls to about 0.07 eV.", "The valence band comes within 0.02 eV of its top at the zone-boundary point k = (0.5, 0.5, 0.5) too.", "Holes, whose edge lies at Γ: 180 mₑ along b, 1100 along a and 55000 along c, with a harmonic mean of 460. Their band comes within 0.02 eV of that edge at the zone-boundary point k = (0.5, 0.5, 0.5), where the gap counts as direct. Their density-of-states mass, with all bands and valleys, is 19.6 mₑ. At the edge's own wavevector, the next band of its spin lies 0.22 eV lower. Among the states within 0.1 eV of the edge, that vertical distance falls to about 0.20 eV.", "The gap of these bands, 1.57 eV, is well under HSE06's, 3.18, so their edges may be other states than the real ones, or have other shapes.", "The remaining notes are on the crystal's structure and ground state.", "The crystal's relaxation moved far from the starting structure.", "Its volume ends 7% smaller than in the measured structure from which it began. The calculation leaves out thermal and zero-point expansion."]}, "run_times": {"this_property": ["r²SCAN+rVV10 single point with band energies, 5 runs (62 atoms, 72 k-points, spin-polarised): from 93 s (bands at 2 k-points) to 6.4 min (bands at 320 k-points) on 16 vCPUs (AMD EPYC), summing to 19 min.", "BoltzTraP2, band interpolation and Boltzmann transport (62 atoms, 8 bands, 176 irreducible k-points): 3 s on 4 vCPUs (AMD EPYC).", "Together these used 5.2 vCPU-hours."]}}